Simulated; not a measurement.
{"property": "how strain changes a hop's barrier", "host": "θ-Al2O3", "formula": "Al2O3", "defect": "Ga on a site of Al paired with a vacancy of Al", "symbol": "Ga_Al–v_Al", "method": "Plane-wave PAW DFT, in a supercell of 190 sites with one k-point away from Γ, Gaussian smearing of 0.01 eV and no symmetry, at 0 K and without vibrations, dispersion or spin–orbit coupling. The starts are the lowest form and the highest saddle of the lowest path for long-range travel that a search with elastic bands had found in r²SCAN, without strain and with an older build. That path keeps the vacancy within 5.0 Å of the guest. r²SCAN relaxed the atoms to 0.005 eV/Å without strain, and to 0.01 at each strain of the series. The saddle, to twice those forces, came from a minimum-mode search that tested its curvature and order once but not its ends, and was mostly followed by relaxations across that mode and our own Newton steps along it. HSE06 and PBEsol each moved the atoms again, without strain. Each method has its own lattice and elastic constants, and its cutoff's middle is 570 eV in r²SCAN, 510 eV in HSE06 and 510 eV in PBEsol. Each relaxed cell was searched for lower electronic states. A strained one starts from the unstrained structure and magnetic order, so another form may come lower under strain. Dipoles come from the stress less the perfect supercell's, averaged over the defect's own symmetry. Charged formation energies have Kumagai and Oba's correction, with r²SCAN's static permittivity and its slope in the strain. Their dipoles take the band edge's own slope, in place of the program's estimated offset. A barrier is a plain difference of energies.", "known_error": "This kind missed its check against measurements. The main methods missed five measured migration volumes, all small, by 93% of their mean size on average. Only one was in a host with a gap, germanium, where r²SCAN has the right sign but over twice the size. No saddle's anisotropy was checked. A migration volume can depend on the supercell's size, mostly in oxides and Ge. In r²SCAN a larger supercell changed 13 of 77 migration volumes by over 10% and 0.5 Å³, with a median of 19% among those. Ten of them were among the 32 in oxides, and two among the five in Ge.", "definitions": "Strain and stress are positive in tension. The conventional cell's a lies along x and its b in the plane of x and y, and tensors are listed as xx, yy, zz, yz, xz and xy. The elastic dipole is minus the formation energy's slope in the strain, with the atoms' chemical potentials fixed. The relaxation volume is that energy's slope in the pressure, where 1 Å³ is 6.24 meV/GPa. It's the crystal's change of volume at a fixed number of sites. An atom's listed neighbours are only its nearest, and may leave out bonds that are over about a tenth longer. So these volumes and the series leave out the new site that a vacancy's atom may take elsewhere, which its formation volume and enthalpy would include. A charged defect's values depend on where its electrons go, and have the Fermi level tied to the valence band's top unless they name the conduction band. Where a strain splits either edge, dipoles and slopes take its mean. The barrier is the saddle's energy over the lowest form's, which needn't lie beside it, and leaves out the defect's formation. The migration dipole is the saddle's less the mean over the lowest form's orientations, and a positive migration volume means that pressure raises the barrier. Under biaxial strain the crystal is a film on the named plane with a free face, and under uniaxial stress a bar along the named direction with free sides, both by linear elasticity.", "notes": ["Another saddle on the path lay within 0.15 eV of this one, and could become the highest under strain.", "This charge needn't be the stable one at a given Fermi level.", "Without strain, one such path runs only along one line, or any equivalent one, and the search found none as low that spreads further."], "host_crystal": {"space_group": "C2/m", "a_b_c_Å": {"r²SCAN": [11.809, 2.91, 5.621], "HSE06": [11.802, 2.908, 5.615], "PBEsol": [11.814, 2.919, 5.635]}, "β_in_r²SCAN_degrees": 104.1, "volume_per_atom_Å3": {"r²SCAN": 9.37, "HSE06": 9.35, "PBEsol": 9.42}, "bulk_modulus_GPa": {"r²SCAN": 203, "HSE06": 203, "PBEsol": 190}, "elastic_constants_in_r²SCAN_GPa": {"C11": 298, "C12": 123, "C13": 147, "C15": -30, "C22": 428, "C23": 71, "C25": 16, "C33": 444, "C35": 17, "C44": 83, "C46": 23, "C55": 113, "C66": 133}, "band_gap_eV": {"r²SCAN": 5.57, "HSE06": 6.6, "PBEsol": 4.55}, "gap_under_pressure_meV_per_GPa": {"r²SCAN": 44.9, "HSE06": 45.4, "PBEsol": 44.9}}, "lowest_form": {"charge": -3, "net_spin_μB": 0, "structure_in_r²SCAN": {"point_group_within_0.1_Å": "1", "in_words": "One Ga has 4 O at 1.78 to 1.90 Å, and lies 0.19 Å from a site of Al, which in the perfect crystal has 4 neighbours at a mean 1.76 Å. One Al lies between the sites, with 6 O at 1.86 to 1.94 Å. A site of Al, which in the perfect crystal has 4 neighbours at a mean 1.76 Å, is empty, with 4 O at 1.73 to 1.97 Å from its middle. A site of Al, which in the perfect crystal has 4 neighbours at a mean 1.76 Å, is empty, with 4 O at 1.78 to 1.96 Å from its middle.", "nearest_atoms_Å": ["Al -0.35 0.69 0.28", "Ga 1.01 -2.04 -0.81", "O -0.08 -0.66 -1.05", "O -0.61 -0.73 1.56", "O -0.62 2.09 1.57", "O -0.06 2.10 -1.03", "O -2.08 0.69 -0.41", "O 1.55 -2.24 0.93", "O 1.39 0.68 0.95", "O 2.34 -2.23 -2.12", "O 0.05 -3.65 -1.12", "O -3.08 0.67 2.76", "O 2.41 0.68 -2.23"]}, "Bader_charges_and_volumes_in_r²SCAN": "Ga +1.96 e and 8.3 Å³; Al +2.60 e and 3.1 Å³; the perfect host's Al +2.59 e and 3.3 Å³; the perfect host's O -1.73 e and 13.4 Å³", "elastic_dipole_eV": {"r²SCAN": [10.4, -5.8, 12.2, 0.0, -1.6, -0.4], "HSE06": [10.9, -5.6, 12.9, 0.0, -2.4, -0.4], "PBEsol": [10.3, -5.6, 11.0, 0.0, -1.5, -0.3]}, "relaxation_volume_Å3": {"r²SCAN": 4.6, "HSE06": 4.9, "PBEsol": 4.7}, "relaxation_volume_with_the_Fermi_level_at_the_conduction_band_Å3": {"r²SCAN": -17.0, "HSE06": -16.9, "PBEsol": -16.9}}, "saddle": {"charge": -3, "net_spin_μB": 0, "structure_in_r²SCAN": {"point_group_within_0.1_Å": "1", "in_words": "One Ga lies between the sites, with 3 O at 1.72 to 1.92 Å. A site of Al, which in the perfect crystal has 4 neighbours at a mean 1.76 Å, is empty, with 4 O at 1.82 to 1.97 Å from its middle. A site of Al, which in the perfect crystal has 4 neighbours at a mean 1.76 Å, is empty, with 4 O at 1.80 to 1.93 Å from its middle.", "nearest_atoms_Å": ["Ga 0.26 -0.38 0.10", "O -1.24 0.26 -0.43", "O -1.15 -2.72 -0.34", "O 0.38 -1.21 1.75", "O 1.23 -1.20 -1.33", "O 0.41 1.52 1.75", "O -1.22 3.19 -0.39", "O 1.27 1.61 -1.44"]}, "Bader_charges_and_volumes_in_r²SCAN": "Ga +1.99 e and 8.3 Å³", "elastic_dipole_eV": {"r²SCAN": [6.5, 0.6, 7.0, -0.9, -1.8, -0.5], "HSE06": [6.4, 0.8, 7.5, -0.9, -2.4, -0.4], "PBEsol": [5.3, -0.3, 6.0, -0.9, -2.1, -0.6]}, "relaxation_volume_Å3": {"r²SCAN": 3.7, "HSE06": 3.9, "PBEsol": 3.1}, "relaxation_volume_with_the_Fermi_level_at_the_conduction_band_Å3": {"r²SCAN": -17.8, "HSE06": -18.0, "PBEsol": -18.5}}, "hop": {"largest_moves_between_its_ends": "Ga by (0.6, 1.3, 0.2) Å", "barrier_eV": {"r²SCAN": 2.54, "HSE06": 2.65, "PBEsol": 2.48}, "migration_dipole_eV": {"r²SCAN": [-4.0, 6.4, -5.3, -0.9, -0.2, -0.5], "HSE06": [-4.5, 6.4, -5.5, -0.9, 0.0, -0.4], "PBEsol": [-5.0, 5.2, -5.0, -0.9, -0.6, -0.6]}, "migration_volume_Å3": {"r²SCAN": -0.9, "HSE06": -1.1, "PBEsol": -1.6}, "slopes_of_the_barrier": {"meV_per_%_of_biaxial_strain": {"(0 0 1)": {"r²SCAN": -50, "HSE06": -47, "PBEsol": -28}}, "meV_per_%_of_strain_under_uniaxial_stress": {"[1 0 0]": {"r²SCAN": 41, "HSE06": 44, "PBEsol": 48}}}, "classical_rates_with_an_assumed_prefactor_of_1e13_per_s": {"at_400_°C": {"log10_of_hops_per_s": {"r²SCAN": -6.0, "HSE06": -6.8, "PBEsol": -5.6}, "factor_at_1_GPa_of_pressure": {"r²SCAN": 1.1, "HSE06": 1.1, "PBEsol": 1.2}, "range_of_the_methods_in_decades": 1.2}}}, "agreement_of_the_methods": "Each of the defect's volumes and slopes has 3 methods. Of the 7 that aren't close to zero, they agree on every sign, and their range is a median 15% of the largest size.", "series_in_r²SCAN": {"hydrostatic_pressure": {"volume_change_%": [-1.5, 0.0, 1.5], "pressure_GPa": [3.14, 0.0, -2.97], "lowest_form": {"mean_distance_from_Ga_to_its_4_nearest_O_Å": [1.84, 1.847, 1.853], "mean_distance_from_an_empty_site_of_Al_to_its_neighbours_less_any_that_has_left_its_site_Å": [1.819, 1.836, 1.853]}, "saddle": {"mean_distance_from_Ga_to_its_3_nearest_O_Å": [1.819, 1.827, 1.836], "mean_distance_from_an_empty_site_of_Al_to_its_neighbours_Å": [1.867, 1.883, 1.898]}, "barrier_eV": [2.524, 2.542, 2.559]}, "biaxial_strain_on_(0 0 1)": {"strain_%": [-2.0, -1.0, 0.0, 1.0, 2.0], "stress_GPa": [-8.51, -4.3, 0.0, 4.27, 8.45], "volume_change_per_unit_strain": 1.5, "lowest_form": {"mean_distance_from_Ga_to_its_4_nearest_O_Å": [1.838, 1.842, 1.847, 1.852, 1.858], "mean_distance_from_an_empty_site_of_Al_to_its_neighbours_less_any_that_has_left_its_site_Å": [1.811, 1.823, 1.836, 1.851, 1.867]}, "saddle": {"mean_distance_from_Ga_to_its_3_nearest_O_Å": [1.834, 1.829, 1.827, 1.827, 1.827], "mean_distance_from_an_empty_site_of_Al_to_its_neighbours_Å": [1.861, 1.87, 1.883, 1.897, 1.915]}, "barrier_eV": [2.598, 2.582, 2.542, 2.485, 2.416]}, "uniaxial_stress_along_[1 0 0]": {"strain_%": [-1.0, 0.0, 1.0], "stress_GPa": [-2.09, 0.0, 2.14], "volume_change_per_unit_strain": 0.45, "lowest_form": {"mean_distance_from_Ga_to_its_4_nearest_O_Å": [1.845, 1.847, 1.848], "mean_distance_from_an_empty_site_of_Al_to_its_neighbours_less_any_that_has_left_its_site_Å": [1.832, 1.836, 1.84]}, "saddle": {"mean_distance_from_Ga_to_its_3_nearest_O_Å": [1.827, 1.827, 1.828], "mean_distance_from_an_empty_site_of_Al_to_its_neighbours_Å": [1.88, 1.883, 1.886]}, "barrier_eV": [2.498, 2.542, 2.58]}}, "run_times": ["r²SCAN relaxation and search for lower states of the perfect supercell, in the DFT code (190 atoms): 121 s on 8 vCPUs (AMD EPYC).", "r²SCAN relaxation and search for lower states, in the DFT code (189 atoms): 145 s on 8 vCPUs (AMD EPYC).", "r²SCAN relaxations and searches for lower states under strain of the perfect supercell, in the DFT code, 3 runs (190 atoms): 175 to 450 s each on 8 vCPUs (AMD EPYC).", "r²SCAN relaxations and searches for lower states under strain, in the DFT code (189 atoms): 1,294 s on 8 vCPUs (Intel Xeon).", "r²SCAN saddle search and search for lower states, in the DFT code (189 atoms): 1,363 s on 8 vCPUs (Intel Xeon).", "r²SCAN saddle searches and searches for lower states under strain, in the DFT code (189 atoms): 2,023 s on 8 vCPUs (Intel Xeon).", "HSE06 relaxation and search for lower states of the perfect supercell, in the DFT code (190 atoms): 25 s on one H200.", "HSE06 relaxation and search for lower states, in the DFT code (189 atoms): 38 s on one H100.", "HSE06 saddle search and search for lower states, in the DFT code (189 atoms): 29 s on one H100.", "PBEsol relaxation and search for lower states of the perfect supercell, in the DFT code (190 atoms): 55 s on 8 vCPUs (AMD EPYC).", "PBEsol relaxation and search for lower states, in the DFT code (189 atoms): 111 s on 8 vCPUs (AMD EPYC).", "PBEsol saddle search and search for lower states, in the DFT code (189 atoms): 173 s on 8 vCPUs (Intel Xeon)."]}